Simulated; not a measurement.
{"formula": "BaPtSi", "space_group": "P2_13", "property": "surface energy and work function", "of": {"face": "(1 1 1)", "terminations": ["Pt, with 3 Si at 0.25 Å beneath it as cut", "Ba, with Si at 0.51 Å beneath it as cut"]}, "method": {"name": "r²SCAN on a slab", "program": "dft", "known_error": "In our r²SCAN tests, work functions were 0.2 eV too low on average and up to 0.7 (37 faces of 16 crystals), and five elements' mean surface energies within 21% of measurement; compounds' are untested."}, "notes": ["The surface stress is rough: in our test on one face of a metal, it went from 0.8 to 1.9 N/m with the mesh and the thickness.", "The cut breaks 12.9 Ba–Si (3.35 to 3.53 Å), 7.8 Ba–Pt (3.44 Å) and 3.9 Pt–Si (2.39 Å) bonds per nm², for the two new faces together.", "The slab's two sides differ, so its energy and stress are their means, and any pair of numbers is in the order of the terminations.", "The slab is bare and stoichiometric. A learned potential (PET-OMat) chose its cut and starting positions, from which r²SCAN relaxed it, with its middle held. A reconstruction may have been missed, and no other thickness was tried.", "The values leave out spin–orbit coupling."], "values": {"mean_surface_energy_J_per_m2": 1.06, "work_function_eV": [3.74, 3.02], "mean_tensile_surface_stress_averaged_over_directions_N_per_m": 0.1, "outer_atoms_move_out_from_slab_middle_A": [{"Pt": -0.03}, {"Ba": -0.03}]}, "structure": {"cell": {"a": 6.677}, "sites": [["Ba", "4a", 0.3634, 0.3634, 0.3634], ["Pt", "4a", 0.0944, 0.0944, 0.0944], ["Si", "4a", 0.6528, 0.6528, 0.6528]], "relaxed_in": "r²SCAN", "starting_structure": "a calculated one from the Materials Project", "slab": {"atoms": 36, "thickness_A": 11.6, "surface_cell": {"a": 9.44, "b": 9.44, "gamma": 60.0}}}, "ground_state": {"method": "r²SCAN", "program": "dft", "energy_above_hull_meV_per_atom": 0, "magnetic_order": "none"}, "notes_on_the_results": {"notes": ["Another cut of this face gives 1.07 J/m², as the mean of its two sides."]}, "run_times": {"this_property": ["The learned potential PET-OMat, first guess at the structure, which DFT may not use (12 atoms): 10 s on 4 vCPUs (AMD EPYC).", "The learned potential PET-OMat, screening and relaxations of candidate slabs, 3 runs (at most 112 atoms): from 58 s (1 face) to 3.8 min (8 faces) on 16 vCPUs (AMD EPYC), summing to 6.3 min.", "r²SCAN relaxation in a fixed cell, 5 runs (cell with vacuum): from 33 s (36 atoms, 16 k-points, 5 steps) to 3.7 min (72 atoms, 12 k-points, 6 steps) on 16 vCPUs (AMD EPYC), summing to 7.0 min.", "r²SCAN single point, 8 runs: from 29 s (12 atoms, 810 k-points) to 3.2 min (72 atoms, 24 k-points, cell with vacuum) on 16 vCPUs (AMD EPYC), summing to 9.4 min.", "r²SCAN single point (12 atoms, 612 k-points): 3.8 min on 4 vCPUs (AMD EPYC).", "Together these used 6.3 vCPU-hours.", "These runs were for 5 cuts of its faces together."]}}